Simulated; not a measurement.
{"material": "amorphous SiO₂/largely crystalline HfO₂ with an oxide layer of 75% Th and 25% Sr", "family": "dipole layers between amorphous silica and largely crystalline hafnia", "design": {"dopant": "Sr", "codopant": "Th", "share": 75}, "added_cations_1e14_per_cm2": {"Sr": 1.81, "Th": 5.44}, "method": "Learned potentials made this structure. NEP89 quenched the two films, and PET-MAD relaxed them, and then, with every mass set to 25 u, melted the middle of the stack at 5000 K, held it at 3200 K for 4.5 ps, cooled it to 1400 K in 9 ps and then to 100 K, and relaxed it. r²SCAN at 500 eV (PAW, Γ point, dipole correction) then relaxed it for up to 12 steps, towards 0.12 eV/Å. Atoms tagged 0 stayed where the potentials put them, and those tagged 2 moved as one body. The undoped stacks' and crystalline oxides' values were calculated beforehand in the DFT code, with the same PAW files. A threshold shift is the vacuum step of a blank, which is the same stack with a layer of HfO₂, less this stack's.", "check_against_measurements": "This method missed its check: for six elements, differences between mean shifts were 0.32 V off, where 0.25 was allowed and predicting no change gives 0.44. That supports a large change's direction, and not its size. The other quantities are unchecked. Measured with Sr alone, in other stacks: the most negative of five caps of unknown dose (Kirsch et al., Applied Physics Letters, 2008), whose shifts were 0.25 to 0.6 V in size (Sivasubramani et al., VLSI Symposium 2007). No measured shift was compared for Th.", "limits": "There is no silicon channel, gate metal or fixed charge, and the layer was put at the interface by hand. The potentials have no explicit long-range electrostatics. PET-MAD's energies favour large dipoles more than r²SCAN's do, so it probably exaggerates differences between layers. The slab's free faces can set its gap. The melt's height is fixed by an assumed volume for each oxide, which the added thickness mostly repeats.", "note": "This is one small glass. Its step scatters from glass to glass by 0.6 to 1.2 V, depending on the layer, so only the mean of many is a prediction. A state's shares are as the DFT code divides it among the atoms, and another division would give other shares.", "zero_of_the_shifts": "The blank only adds HfO₂ to HfO₂, which should shift nothing, yet its vacuum step lies 0.26 ± 0.05 V from that of the stack with no layer, for an unknown cause. So the zero of these shifts is unsure by about that much, and those from the blank were mostly more negative than the measured ones.", "threshold_shift_of_all_cells_V": {"mean": -0.555, "standard_error": 0.072, "cells": 128, "mean_from_the_stack_with_no_layer": -0.291}, "r2SCAN": {"vacuum_step_hafnia_less_silica_eV": -1.148, "slab_gap_eV": 4.362, "highest_filled_state_shares": {"Si": 0.02, "O": 0.93, "Hf": 0.01, "Sr": 0.0, "Th": 0.04}, "lowest_empty_state_shares": {"Si": 0.01, "O": 0.45, "Hf": 0.43, "Sr": 0.0, "Th": 0.1}, "threshold_shift_V": 0.297, "largest_force_left_eV_per_angstrom": 0.092, "dopants": {"Sr": {"effective_coordination_number": 4.81, "oxygen_bond_angstrom": 2.468, "share_of_its_oxygens_on_Si": 0.6, "share_of_its_oxygens_on_Hf": 0.4}, "Th": {"effective_coordination_number": 5.9, "oxygen_bond_angstrom": 2.35, "share_of_its_oxygens_on_Si": 0.5, "share_of_its_oxygens_on_Hf": 0.46}}, "Si_O_Si_bridges": 42, "oxygens_on_one_Si": 13, "O_O_bonds": 0}, "structure_from_the_learned_potentials": {"cell_angstrom": [10.5, 10.5, 30.0], "elements": "Si O Si O O O O O O Si O O O O Si Si O Si O Si O O O O Si O Si Si O O Si O O Si Si Si O O O Si O Si O O O Si Si Si Si O O O O O O O O O O O Si Si O O Si O O Si O O O O O O O Hf Hf O O Hf O O O Hf O O Hf O Hf O O Hf O Hf O O Hf Hf O O Hf O O Hf O O O O Hf Hf Hf O O O O O Hf O Hf O O O O O O O O Hf Hf O O O Hf Hf Hf O O O O O O Hf Hf O O O O O O Sr Th O Th Th O Th Th Sr O O O O O Th O O", "tags": "0001010000110101000111100111100111110110010100100001100100011101111000111121211111212121212121111122121121212222111221222221121112212212122212221111111111111111111111", "positions_angstrom": [[9.522, 5.212, 6.716], [1.116, 10.161, 7.926], [8.882, 2.516, 6.709], [0.499, 6.666, 10.357], [2.77, 6.05, 5.883], [7.283, 6.035, 12.711], [8.828, 3.955, 5.932], [6.67, 3.954, 9.282], [2.35, 8.626, 6.001], [1.227, 9.735, 6.336], [4.195, 9.237, 17.411], [9.839, 5.725, 12.375], [7.623, 1.512, 6.442], [4.157, 7.99, 10.52], [9.323, 7.994, 6.655], [3.416, 4.526, 9.43], [2.025, 3.406, 5.621], [4.542, 7.228, 9.166], [2.175, 1.933, 7.671], [3.256, 0.382, 11.388], [8.948, 1.356, 10.708], [0.695, 1.628, 9.842], [2.399, 9.745, 12.174], [5.944, 7.46, 8.347], [6.15, 8.318, 6.967], [4.819, 10.427, 11.559], [0.731, 8.15, 15.456], [9.821, 7.684, 9.789], [2.906, 0.477, 9.809], [8.635, 5.38, 8.083], [1.447, 2.0, 6.214], [7.199, 10.004, 10.717], [6.207, 2.081, 11.125], [6.302, 0.519, 11.577], [8.434, 5.884, 11.571], [10.406, 2.031, 11.199], [1.71, 0.561, 5.493], [4.216, 3.161, 9.87], [7.011, 0.458, 13.058], [3.375, 7.465, 6.451], [9.518, 6.581, 5.873], [6.093, 6.822, 13.581], [7.717, 8.217, 6.548], [4.527, 5.67, 9.637], [3.365, 7.484, 8.077], [2.111, 4.739, 6.597], [0.802, 5.208, 11.282], [8.258, 4.146, 9.058], [6.875, 0.624, 7.608], [3.033, 4.495, 7.892], [9.944, 7.774, 8.161], [6.1, 6.824, 15.2], [0.217, 3.616, 11.409], [5.924, 9.937, 7.06], [8.842, 2.826, 8.307], [9.758, 9.288, 10.215], [4.935, 7.755, 5.996], [0.576, 4.932, 7.095], [10.242, 9.147, 5.967], [8.457, 7.128, 10.52], [8.591, 10.412, 10.004], [5.758, 2.697, 9.683], [5.98, 1.523, 8.6], [0.526, 9.531, 14.587], [6.443, 9.72, 14.07], [8.548, 4.572, 10.594], [1.585, 8.673, 16.754], [1.67, 0.915, 8.824], [10.326, 1.927, 6.337], [8.086, 10.448, 8.453], [2.127, 4.726, 10.333], [6.096, 8.41, 13.136], [1.732, 6.961, 14.846], [8.483, 6.384, 20.875], [1.428, 4.668, 24.502], [9.871, 2.639, 16.92], [8.434, 6.113, 22.972], [9.061, 0.859, 16.424], [8.407, 8.886, 20.598], [10.203, 7.843, 20.296], [9.922, 1.381, 18.762], [9.658, 2.994, 14.954], [6.676, 2.277, 22.496], [10.031, 2.429, 20.467], [1.422, 2.224, 24.439], [6.858, 9.094, 18.594], [3.177, 3.52, 24.078], [1.481, 6.294, 20.769], [6.678, 3.527, 24.083], [1.388, 1.475, 20.697], [4.931, 9.918, 24.499], [3.335, 2.364, 20.255], [10.175, 7.52, 22.481], [3.248, 7.509, 20.377], [8.42, 1.064, 20.863], [1.585, 8.856, 20.127], [8.363, 10.367, 19.182], [5.092, 10.26, 18.85], [6.681, 10.247, 22.685], [8.434, 9.925, 24.497], [6.516, 2.423, 20.419], [3.181, 4.991, 22.687], [3.148, 1.608, 12.449], [6.677, 7.591, 20.28], [10.178, 10.246, 22.675], [7.768, 9.445, 14.926], [3.176, 2.27, 22.491], [10.144, 6.511, 18.754], [4.932, 0.861, 22.977], [10.181, 8.774, 24.065], [1.429, 0.858, 22.964], [10.17, 2.274, 22.485], [4.932, 1.017, 20.837], [2.904, 6.706, 18.558], [0.033, 4.143, 19.709], [8.43, 2.232, 24.448], [4.932, 6.109, 22.975], [6.68, 1.158, 18.82], [3.183, 8.772, 24.069], [6.692, 7.525, 22.49], [3.185, 7.518, 22.486], [3.183, 10.243, 22.678], [4.925, 4.67, 24.507], [4.829, 8.836, 20.197], [3.765, 2.185, 15.343], [1.431, 7.477, 24.434], [3.627, 5.112, 16.378], [1.423, 5.295, 18.786], [8.6, 5.14, 19.155], [8.441, 7.481, 24.447], [6.68, 4.997, 22.693], [2.581, 3.609, 18.767], [8.429, 0.865, 22.97], [1.43, 6.104, 22.968], [2.645, 3.372, 16.495], [4.924, 2.227, 24.452], [9.908, 7.221, 15.6], [4.936, 7.478, 24.445], [8.43, 4.675, 24.503], [10.18, 4.991, 22.683], [4.965, 6.438, 20.867], [6.686, 8.775, 24.075], [10.177, 3.521, 24.074], [1.432, 9.918, 24.489], [4.96, 3.529, 20.181], [7.066, 6.386, 18.716], [0.785, 4.455, 16.953], [1.866, 3.81, 14.664], [5.216, 10.423, 14.79], [3.656, 3.84, 13.116], [3.063, 0.321, 14.504], [1.338, 1.655, 16.752], [9.331, 0.619, 14.32], [3.05, 7.606, 12.42], [3.515, 8.594, 14.362], [0.206, 5.119, 14.561], [1.382, 10.39, 18.344], [7.837, 7.715, 16.702], [0.137, 1.316, 12.616], [8.563, 3.973, 17.554], [9.924, 9.204, 18.626], [3.401, 0.971, 18.779], [4.686, 6.147, 13.098], [3.788, 7.266, 16.307], [8.157, 3.583, 20.371], [1.745, 5.595, 12.586]]}, "structure_after_r2SCAN": {"cell_angstrom": [10.5, 10.5, 30.0], "elements": "Si O Si O O O O O O Si O O O O Si Si O Si O Si O O O O Si O Si Si O O Si O O Si Si Si O O O Si O Si O O O Si Si Si Si O O O O O O O O O O O Si Si O O Si O O Si O O O O O O O Hf Hf O O Hf O O O Hf O O Hf O Hf O O Hf O Hf O O Hf Hf O O Hf O O Hf O O O O Hf Hf Hf O O O O O Hf O Hf O O O O O O O O Hf Hf O O O Hf Hf Hf O O O O O O Hf Hf O O O O O O Sr Th O Th Th O Th Th Sr O O O O O Th O O", "tags": "0001010000110101000111100111100111110110010100100001100100011101111000111121211111212121212121111122121121212222111221222221121112212212122212221111111111111111111111", "positions_angstrom": [[9.522, 5.212, 6.716], [1.116, 10.161, 7.926], [8.882, 2.516, 6.709], [0.576, 6.703, 10.36], [2.77, 6.05, 5.883], [7.343, 5.979, 12.644], [8.828, 3.955, 5.932], [6.67, 3.954, 9.282], [2.35, 8.626, 6.001], [1.227, 9.735, 6.336], [4.19, 9.06, 17.627], [9.938, 5.714, 12.339], [7.623, 1.512, 6.442], [4.231, 8.073, 10.476], [9.323, 7.994, 6.655], [3.367, 4.493, 9.429], [2.025, 3.406, 5.621], [4.542, 7.228, 9.166], [2.175, 1.933, 7.671], [3.254, 0.363, 11.332], [8.957, 1.371, 10.692], [0.716, 1.64, 9.847], [2.379, 9.715, 12.057], [5.944, 7.46, 8.347], [6.15, 8.318, 6.967], [4.817, 10.432, 11.626], [0.917, 7.91, 15.305], [9.878, 7.702, 9.79], [2.951, 0.474, 9.746], [8.635, 5.38, 8.083], [1.447, 2.0, 6.214], [7.22, 10.027, 10.762], [6.208, 2.077, 11.148], [6.306, 0.513, 11.636], [8.525, 5.866, 11.544], [10.429, 1.971, 11.221], [1.71, 0.561, 5.493], [4.228, 3.174, 9.893], [6.947, 0.466, 13.148], [3.375, 7.465, 6.451], [9.518, 6.581, 5.873], [6.16, 6.818, 13.448], [7.717, 8.217, 6.548], [4.407, 5.692, 9.722], [3.365, 7.484, 8.077], [2.111, 4.739, 6.597], [0.821, 5.136, 11.236], [8.258, 4.146, 9.058], [6.875, 0.624, 7.608], [3.033, 4.495, 7.892], [9.944, 7.774, 8.161], [6.205, 6.78, 15.069], [0.216, 3.545, 11.54], [5.924, 9.937, 7.06], [8.842, 2.826, 8.307], [9.777, 9.306, 10.214], [4.935, 7.755, 5.996], [0.576, 4.932, 7.095], [10.242, 9.147, 5.967], [8.525, 7.116, 10.511], [8.595, 10.422, 10.008], [5.766, 2.688, 9.694], [5.98, 1.523, 8.6], [0.574, 9.27, 14.472], [6.522, 9.636, 14.115], [8.622, 4.548, 10.577], [1.846, 8.431, 16.547], [1.67, 0.915, 8.824], [10.326, 1.927, 6.337], [8.086, 10.448, 8.453], [1.958, 4.58, 10.152], [6.23, 8.406, 13.056], [1.936, 6.772, 14.642], [8.984, 6.279, 20.644], [1.926, 4.532, 24.253], [10.264, 2.473, 16.831], [8.931, 5.977, 22.723], [9.281, 0.625, 16.547], [8.827, 8.781, 20.25], [10.616, 7.762, 20.045], [10.56, 1.271, 18.537], [9.923, 2.706, 14.883], [7.174, 2.141, 22.247], [10.526, 2.28, 20.245], [1.919, 2.089, 24.19], [7.248, 9.008, 18.278], [3.674, 3.384, 23.829], [2.051, 6.071, 20.529], [7.176, 3.391, 23.833], [1.905, 1.336, 20.495], [5.429, 9.783, 24.249], [3.814, 2.284, 20.015], [10.672, 7.384, 22.232], [3.755, 7.378, 20.114], [8.923, 0.917, 20.548], [2.055, 8.676, 19.951], [8.837, 10.306, 18.746], [5.526, 10.163, 18.716], [7.179, 10.111, 22.436], [8.931, 9.789, 24.247], [7.009, 2.3, 20.17], [3.679, 4.855, 22.437], [3.121, 1.614, 12.357], [7.145, 7.499, 20.05], [10.675, 10.11, 22.426], [7.927, 9.313, 14.833], [3.673, 2.134, 22.242], [10.624, 6.379, 18.537], [5.429, 0.726, 22.727], [10.678, 8.638, 23.815], [1.926, 0.723, 22.715], [10.667, 2.138, 22.236], [5.41, 0.876, 20.582], [3.378, 6.524, 18.317], [0.487, 4.015, 19.517], [8.927, 2.096, 24.199], [5.429, 5.974, 22.726], [7.114, 1.07, 18.568], [3.68, 8.636, 23.82], [7.189, 7.389, 22.241], [3.682, 7.383, 22.237], [3.68, 10.107, 22.429], [5.423, 4.535, 24.257], [5.364, 8.727, 20.08], [4.241, 2.162, 15.078], [1.928, 7.341, 24.185], [3.864, 5.025, 16.059], [1.874, 5.173, 18.606], [9.078, 5.015, 18.972], [8.938, 7.345, 24.198], [7.178, 4.862, 22.444], [3.026, 3.491, 18.526], [8.926, 0.73, 22.721], [1.928, 5.969, 22.719], [3.073, 3.242, 16.281], [5.421, 2.092, 24.203], [10.15, 6.911, 15.507], [5.434, 7.342, 24.196], [8.928, 4.54, 24.254], [10.677, 4.856, 22.433], [5.447, 6.298, 20.617], [7.184, 8.639, 23.825], [10.674, 3.385, 23.825], [1.929, 9.783, 24.24], [5.454, 3.408, 19.957], [7.54, 6.253, 18.521], [1.142, 4.17, 16.775], [2.151, 3.559, 14.469], [5.337, 10.108, 15.055], [3.994, 3.766, 13.002], [3.189, 0.343, 14.409], [1.852, 1.294, 16.314], [9.488, 0.438, 14.338], [3.023, 7.572, 12.303], [3.539, 8.596, 14.195], [0.486, 4.853, 14.427], [1.983, 10.16, 18.143], [8.058, 7.486, 16.47], [0.174, 1.132, 12.558], [8.958, 3.796, 17.392], [10.452, 9.11, 18.429], [3.923, 0.98, 18.501], [4.747, 6.183, 12.975], [3.984, 7.233, 16.09], [8.641, 3.463, 20.184], [1.883, 5.448, 12.45]]}, "run_times": ["melt and quench of 2 cells with the learned potential PET-MAD, 64 runs (166 atoms): 2,112 to 5,669 s each on 4 vCPUs (AMD EPYC, Intel Xeon).", "r²SCAN relaxation, 128 runs (166 atoms): 172 to 1,540 s each on 16 vCPUs (AMD EPYC, Intel Xeon).", "HSE06 single point, 4 runs (166 atoms): 456 to 964 s each on 16 vCPUs (AMD EPYC, Intel Xeon)."]}